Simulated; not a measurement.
{"reaction": "ZnH(SiH3) → ZnH + SiH3", "what": "Loss of SiH3 from hydrido(silyl)zinc as a radical, in the gas", "ligands": {"SiH3": "silyl"}, "about": "Each species is calculated as one uncharged molecule in vacuum, in its lowest form found, whatever its form in a real solid, liquid or vapour. Molecules are chosen to fill series, and some have never been made.", "series": ["Loss of SiH3 from MH(SiH3) as a radical, in the gas", "Loss of X from ZnHX as a radical, in the gas", "Loss of SiH3 from Zn(SiH3)Z as a radical, in the gas"], "method": {"program": "The DFT code, in Gaussian basis sets, with all electrons and scalar relativity (X2C).", "structures": "Shapes, conformers and spins were searched with the learned potential OrbMol-v2. The lowest few of each spin were then relaxed in PBE0-D3(BJ), which also gave the harmonic vibrations. That used x2c-TZVPPall on C and H, and the energies' basis on other atoms.", "energies": "Single points on those structures, each with a search for lower electronic states, in x2c-TZVPPall (quadruple zeta from K on) with added diffuse functions, and with no counterpoise correction. Open shells are unrestricted, and so is a singlet where that lowers it. Each species has the spin that is lowest in ωB97M-V, which is the main method. ωB97M(2) is a double hybrid.", "CCSD(T)": "On restricted Hartree–Fock orbitals, in x2c-TZVPPall, plus MP2's change on going to x2c-QZVPPall with added diffuse functions. Hf to Hg instead have cc-pwCVTZ-PP and cc-pwCVQZ-PP, with core potentials. The valence is correlated, with any shells just under it, and the rest is frozen. It isn't extrapolated to a complete basis.", "thermal_terms": "An ideal gas at 1 bar, of rigid rotors with PBE0-D3(BJ)'s unscaled harmonic vibrations. The entropy of modes under about 100 cm⁻¹ is damped by Grimme's formula. Only one conformer counts, so entropies and free energies of floppy molecules are rough. All the methods share these terms, and the spin–orbit shift.", "charges_and_bond_orders": "Intrinsic charges and spin populations come from the DFT code's own form of intrinsic atomic orbitals, and bond orders are Wiberg–Mayer indices in similar orbitals.", "spin_orbit_coupling": "Only degenerate radicals' first-order lowering is counted, from their PBE0 orbitals, or for a free atom from the DFT code's built-in PBE atom."}, "check_against_measurements": "On 36 measured main-group bond enthalpies (nearly all to H, halogens or alkyls, and none of them to Ga or In), ωB97M-V is off by a mean of 10 kJ/mol (3.1%), and passes the marks that were set beforehand. Its changes between like molecules are 18% off, and 40 of the 40 clear ones have the right sign. The other methods' mean errors are PBE0-D3(BJ) 4.7% on 39, r²SCAN-D4 5.4% on 39, ωB97M(2) 3.3%, CCSD(T) 3.3% on 38. Cases that the two ωB97M functionals were probably fitted to don't count for those.", "check_of_the_search": "Of 139 random reactions that were searched again, with 2.5 times the effort and other random starts, 0 of 263 species and 2 of 32 saddles came out over 4 kJ/mol lower. The largest fall in a barrier was 41 kJ/mol (13%). The reaction enthalpies moved by a mean of 0.1 kJ/mol (0.04%). That leaves out 1 whose repeat hadn't ended.", "products_less_reactants": {"enthalpy_at_298_K_kJ_per_mol": {"ωB97M-V": 292.9, "PBE0-D3(BJ)": 278.5, "r²SCAN-D4": 271.7, "ωB97M(2)": 291.2, "CCSD(T)": 294.5}, "agreement": "The 5 values agree on its sign. They span 23 kJ/mol, or 8% of ωB97M-V's.", "its_parts_kJ_per_mol": {"ωB97M-V electronic energy": 302.6, "spin–orbit shift": 0.0, "PBE0-D3(BJ) zero-point energy": -14.4, "heating to 298 K": 4.7}, "PBE0-D3(BJ)_entropy_at_298_K_J_per_mol_K": 145, "ωB97M-V_Gibbs_energy_at_1_bar_kJ_per_mol": {"298 K": 249, "500 K": 220, "700 K": 192}, "D3(BJ)_dispersion's_part_of_PBE0's_value_kJ_per_mol": 3.9}, "the_broken_bond_in_PBE0-D3(BJ)": {"ligand": "SiH3", "distances_Å": {"Zn–Si": 2.358}, "bond_order": 0.59, "relaxed_force_constant_N_per_m": 135, "ligand's_intrinsic_charge_e": -0.47, "ligand's_Bader_charge_e": -0.13, "electronic_energy_to_part_the_unrelaxed_fragments_kJ_per_mol": 292, "their_relaxation_afterwards_kJ_per_mol": {"the rest": -2, "the ligand": -4}}, "ceilings_on_the_rate": {"method": "A rough ceiling, as no path was searched: the equilibrium constant, times the rate at which the two products would rejoin if every collision of hard spheres 5 Å across did so, and at most kT/h. A barrier to rejoining, a change of spin or the need to line up makes the real rate lower, perhaps by powers of ten. It's the forward rate alone, in the high-pressure limit, so a small molecule at a reactor's pressure can be far slower, and a surface far faster. The rates aren't checked against measurements, and an error of 10 kJ/mol changes one 8-fold at 300 °C. The methods share their entropies, whose error can be tenfold too, and isn't in the spread.", "200 °C": {"log10_of_the_rate_per_s": {"ωB97M-V": -14.8, "PBE0-D3(BJ)": -13.2, "r²SCAN-D4": -12.5, "ωB97M(2)": -14.6, "CCSD(T)": -15.0}, "spread_across_methods_in_powers_of_ten": 2.5, "in_ωB97M-V": {"set_by": "the products' parting", "ΔH_kJ_per_mol": 292, "log10_of_the_prefactor_of_exp(−ΔH/RT)_per_s": 17.4}}, "300 °C": {"log10_of_the_rate_per_s": {"ωB97M-V": -9.2, "PBE0-D3(BJ)": -7.9, "r²SCAN-D4": -7.3, "ωB97M(2)": -9.1, "CCSD(T)": -9.4}, "spread_across_methods_in_powers_of_ten": 2.1, "in_ωB97M-V": {"set_by": "the products' parting", "ΔH_kJ_per_mol": 292, "log10_of_the_prefactor_of_exp(−ΔH/RT)_per_s": 17.3}}, "400 °C": {"log10_of_the_rate_per_s": {"ωB97M-V": -5.3, "PBE0-D3(BJ)": -4.2, "r²SCAN-D4": -3.7, "ωB97M(2)": -5.2, "CCSD(T)": -5.5}, "spread_across_methods_in_powers_of_ten": 1.8, "in_ωB97M-V": {"set_by": "the products' parting", "ΔH_kJ_per_mol": 291, "log10_of_the_prefactor_of_exp(−ΔH/RT)_per_s": 17.2}}}, "species": [{"species": "ZnH(SiH3)", "name": "hydrido(silyl)zinc", "formula": "H4SiZn", "spin": "singlet", "starts_relaxed": {"by the learned potential": 24, "by DFT, until clearly higher": 3}, "in_PBE0-D3(BJ)": {"bonds_to_the_centre": [{"ligand": "H", "count": 1, "distances_Å": {"Zn–H": 1.539}, "bond_order": 0.49, "relaxed_force_constant_N_per_m": 211, "ligand's_intrinsic_charge_e": -0.53}, {"ligand": "SiH3", "count": 1, "distances_Å": {"Zn–Si": 2.358}, "bond_order": 0.59, "relaxed_force_constant_N_per_m": 135, "ligand's_intrinsic_charge_e": -0.47}], "angles_degrees": {"H–Zn–Si": [180]}, "centre's_charge_e": {"intrinsic": 1.0, "Bader": 0.51}, "dipole_moment_D": 0.27, "highest_filled_level_eV": -7.34, "orbital_gap_eV": 6.22, "zero_point_energy_kJ_per_mol": 79.2, "entropy_at_298_K_J_per_mol_K": 276, "strongest_harmonic_infrared_bands_[cm⁻¹,km/mol]": [[348, 102], [857, 235], [940, 79], [1901, 300], [2192, 253]], "atoms_Å": "Zn 0.000 0.000 0.000; H 0.718 -0.851 -1.062; Si -1.101 1.301 1.629; H -2.579 1.104 1.591; H -0.652 0.958 3.009; H -0.852 2.758 1.441"}}, {"species": "ZnH", "name": "zinc monohydride", "formula": "HZn", "spin": "doublet", "⟨S²⟩_in_ωB97M-V": 0.756, "starts_relaxed": {"by the learned potential": 8, "by DFT, until clearly higher": 1}, "in_PBE0-D3(BJ)": {"bonds_to_the_centre": [{"ligand": "H", "count": 1, "distances_Å": {"Zn–H": 1.599}, "bond_order": 0.59, "relaxed_force_constant_N_per_m": 145, "ligand's_intrinsic_charge_e": -0.54}], "centre's_charge_e": {"intrinsic": 0.54, "Bader": 0.32}, "centre's_intrinsic_spin_population": 0.54, "dipole_moment_D": 0.49, "highest_filled_level_eV": -5.47, "orbital_gap_eV": 3.16, "zero_point_energy_kJ_per_mol": 9.4, "entropy_at_298_K_J_per_mol_K": 204, "strongest_harmonic_infrared_bands_[cm⁻¹,km/mol]": [[1575, 178]], "atoms_Å": "Zn 0.000 0.000 0.000; H -1.233 0.413 0.929"}}, {"species": "SiH3", "name": "silyl radical", "formula": "H3Si", "smiles": "[SiH3]", "spin": "doublet", "⟨S²⟩_in_ωB97M-V": 0.751}], "run_times": ["search over shapes, conformers and spins, with the learned potential OrbMol-v2, 3 runs (2 to 6 atoms): 11 to 19 s each on 4 vCPUs (AMD EPYC, Intel Xeon).", "PBE0-D3(BJ) relaxations and vibrations, in the DFT code, 3 runs (2 to 6 atoms): 9 to 57 s each on 4 vCPUs (AMD EPYC).", "single points in four functionals, with PBE0's charges and bond orders, in the DFT code, 3 runs (2 to 6 atoms): 11 to 25 s each on 4 vCPUs (AMD EPYC).", "CCSD(T) in a triple-zeta basis, and MP2 in a quadruple-zeta one, in the DFT code (6 atoms): 17 s on 8 vCPUs (AMD EPYC).", "CCSD(T) in a triple-zeta basis, and MP2 in a quadruple-zeta one, in the DFT code, 2 runs (2 to 4 atoms): 4 to 11 s each on 4 vCPUs (AMD EPYC).", "PBE0-D3(BJ) single points of the two unrelaxed fragments, in the DFT code (2 atoms): 6 s on 4 vCPUs (AMD EPYC)."]}